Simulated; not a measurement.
{"formula": "C12H6F2N2O4Zn", "space_group": "Fdd2", "property": "band gap under pressure", "method": {"name": "r²SCAN+rVV10, from cells of slightly less and more volume with the shape and atoms relaxed, at 0 K", "program": "dft", "known_error": "In our tests of r²SCAN on nine mostly stiff crystals without moments, the gap's dE/d ln V was on average 1.0 eV from the measured one and its dE/dP 7 meV per GPa, though a soft crystal's error per GPa can be many times that."}, "notes": ["Its molecules, chains or layers are only weakly bound to one another, so the modulus, and any slope per GPa, is rough.", "The remaining notes are on the crystal's structure and ground state.", "The gap in r²SCAN+rVV10 is typically 20 to 30% too narrow, by our tests."], "structure": {"cell": {"a": 12.309, "b": 19.876, "c": 9.353}, "sites": [["Zn", "8a", 0, 0, 0.0008], ["C", "16b", 0, 0.1771, 0.5308], ["C", "16b", 0.0215, 0.1091, 0.5507], ["C", "16b", 0.0688, 0.2152, 0.4452], ["C", "16b", 0.0711, 0.3736, 0.6486], ["C", "16b", 0.0945, 0.2899, 0.1017], ["C", "16b", 0.1108, 0.0834, 0.4799], ["O", "16b", 0.1072, 0.0728, 0.9497], ["O", "16b", 0.1223, 0.2319, 0.0653], ["N", "16b", 0.0931, 0.4393, 0.6329], ["H", "16b", -0.0009, 0.3535, 0.5967], ["H", "16b", 0.0297, 0.4219, 0.1188], ["H", "16b", 0.0522, 0.268, 0.4263], ["F", "16b", 0.1162, 0.2676, 0.7408]], "relaxed_in": "r²SCAN+rVV10", "starting_structure": "a measured one from the Crystallography Open Database"}, "values": {"gap_slope_with_pressure_meV_per_GPa": -97.4, "gap_slope_with_log_volume_eV": 1.62, "least_direct_gap_slope_with_log_volume_eV": 1.66, "hydrostatic_bulk_modulus_GPa": 16.6}, "ground_state": {"method": "r²SCAN+rVV10", "program": "dft", "energy_above_hull_meV_per_atom": 281, "band_gap_eV": 3.23, "magnetic_order": "none"}, "notes_on_the_results": {"notes": ["With 2% less and more volume (steps of 0.02 in ln V), and the shape and atoms relaxed, the pressure changes by +0.36 and −0.30 GPa, which is a bulk modulus of 16.6 GPa. Each 1% of volume changes a by −0.12%, b by 0.45% and c by 0.66%.", "The r²SCAN+rVV10 gap changes by −29 meV when squeezed and by +36 meV when stretched, so dE/d ln V is 1.62 eV and dE/dP is −97.4 meV per GPa.", "The least direct gap changes by −30 meV when squeezed and by +37 meV when stretched, so its dE/d ln V is 1.66 eV and its dE/dP is −99.9 meV per GPa."]}, "run_times": {"this_property": ["r²SCAN+rVV10 relaxation in a fixed cell, 6 runs (54 atoms, 75 k-points): from 29 s (1 step) to 85 s (8 steps) on 16 vCPUs, summing to 5.8 min.", "r²SCAN+rVV10 single point with band energies, 3 runs (54 atoms, 16 k-points, bands at 36 k-points): 19 to 27 s each on 16 vCPUs, summing to 71 s.", "Together these used 1.9 vCPU-hours."]}}